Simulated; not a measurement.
{"formula": "Ca2La", "space_group": "Cm", "property": "electric field gradients and quadrupole couplings", "method": {"name": "r²SCAN", "program": "dft", "known_error": "In our tests on 74 crystals, none a known magnet or with a U, 83 quadrupole couplings lay typically 10% from the measured ones, but small ones can be far off, and in four salts with nearly degenerate d orbitals Fe's Mössbauer splittings were mostly 1.6 to 3 times too large."}, "notes": ["The gradients are for atoms at rest. Vzz is the tensor's principal value of largest size. A coupling is the size of eQVzz/h, for the isotope's tabulated quadrupole moment Q (Stone, IAEA, INDC(NDS)-0833, 2021). A site's number counts its element's sites in the structure's order.", "The remaining notes are on the crystal's structure and ground state.", "r²SCAN can give a metal moments that are too large, or that the real one lacks, and can choose the wrong order."], "caution": "Some of these results are doubtful; see the notes after them.", "structure": {"cell": {"a": 14.458, "b": 3.854, "c": 9.279, "beta": 105.59}, "sites": [["Ca", "2a", 0, 0, 0], ["Ca", "2a", 0.0561, 0, 0.6135], ["Ca", "2a", 0.3323, 0, 0.6678], ["Ca", "2a", 0.6652, 0, 0.3314], ["La", "2a", 0.3834, 0, 0.2676], ["La", "2a", 0.7269, 0, 0.955]], "relaxed_in": "r²SCAN", "starting_structure": "a calculated one from the Alexandria database"}, "values": {"sites": {"Ca1": {"Vzz_1e21_V_per_m2": -0.5, "asymmetry": 0.88, "isotope": "43Ca", "quadrupole_coupling_size_MHz": 0.493, "highest_NQR_line_MHz": 0.097}, "Ca2": {"Vzz_1e21_V_per_m2": 0.96, "asymmetry": 0.38, "isotope": "43Ca", "quadrupole_coupling_size_MHz": 0.951, "highest_NQR_line_MHz": 0.201}, "Ca3": {"Vzz_1e21_V_per_m2": -0.56, "asymmetry": 0.58, "isotope": "43Ca", "quadrupole_coupling_size_MHz": 0.551, "highest_NQR_line_MHz": 0.114}, "Ca4": {"Vzz_1e21_V_per_m2": -0.27, "asymmetry": 0.5, "isotope": "43Ca", "quadrupole_coupling_size_MHz": 0.269, "highest_NQR_line_MHz": 0.056}, "La1": {"Vzz_1e21_V_per_m2": -3.52, "asymmetry": 0.32, "isotope": "139La", "quadrupole_coupling_size_MHz": 17.6, "highest_NQR_line_MHz": 3.72}, "La2": {"Vzz_1e21_V_per_m2": -2.69, "asymmetry": 0.3, "isotope": "139La", "quadrupole_coupling_size_MHz": 13.4, "highest_NQR_line_MHz": 2.84}}}, "ground_state": {"method": "r²SCAN", "program": "dft", "energy_above_hull_meV_per_atom": 27, "magnetic_order": "antiferromagnetic", "kind_of_order_is_decided_in_this_method": false}, "notes_on_the_results": {"notes": ["At Ca1, Ca2, Ca3 and Ca4, a coarser mesh of k-points may change the gradient by up to a quarter, or by 0.04 × 10²¹ V/m² where it is small.", "The gradients are those of the magnetic state, whose order, uneven filling of the orbitals or slight distortion can give a site a gradient or an asymmetry that the structure's symmetry forbids. Where it makes a site's atoms differ, the largest is given. Vzz runs from −3.52 to −2.49 at La1, from −2.69 to −1.69 at La2, from −0.50 to −0.46 at Ca1, from −0.60 to +0.96 at Ca2 and from −0.56 to −0.49 at Ca3. An NQR line leaves out the hyperfine field of that order, which would split it.", "Where the asymmetry is near 1, Vzz's sign and axis say little.", "The remaining notes are on the crystal's structure and ground state.", "Another structure of this formula, one from Alexandria in space group Cmcm, lies 11 meV per atom below the crystal.", "The magnetic order is undecided, since the lowest states are too close to rank with confidence.", "In its magnetic order, a distortion shifts atoms by up to 0.03 Å, which is averaged out in the structure that is given."]}, "run_times": {"this_property": ["r²SCAN single point with electric field gradients, with its SCF unconverged, 4 runs (24 atoms, spin-polarised): from 21 min (150 k-points) to 47 min (216 k-points) on 16 vCPUs (Intel Xeon), summing to 2.1 h.", "r²SCAN single point with electric field gradients, 2 runs (24 atoms, spin-polarised): 17 min (150 k-points) and 34 min (216 k-points) on 32 vCPUs (Intel Xeon).", "Together these used 62 vCPU-hours."]}}